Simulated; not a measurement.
{"material": "amorphous Zr₅₄Ni₄₆", "nominal_atomic_percent": {"Ni": 46.0, "Zr": 54.0}, "how_its_cells_were_made": "The learned potential PET-MAD-S 1.6 cooled 6 melts of about 100 atoms (starting temperature 1700 to 2100 K) at 14 to 16 K/ps, with its pressure corrected to DFT's, to 45% of their starting temperature, and then to 300 K in a few ps. VASP, in r²SCAN at one k-point, without spin, then relaxed each glass's atoms and volume at 0 K. So fast a quench leaves more disorder than a real glass has, and the composition may really crystallise or unmix.", "cell": "Number 2 of 6. One cell's values scatter about the glass's.", "atoms_in_the_cell": {"Ni": 46, "Zr": 54}, "structure": {"method": "A learned potential's quench, relaxed in r²SCAN by VASP.", "cubic_cell_side_angstrom": 11.939, "positions_angstrom": {"Ni": [[5.5, 0.74, 8.34], [5.34, 11.83, 0.83], [9.11, 8.4, 0.91], [4.09, 1.44, 6.01], [2.92, 11.06, 5.13], [4.41, 4.88, 8.36], [6.53, 4.53, 11.47], [4.84, 10.08, 3.67], [4.91, 5.39, 1.21], [1.52, 11.15, 0.02], [5.2, 9.69, 11.11], [7.93, 11.72, 7.85], [10.44, 8.08, 4.78], [7.32, 5.04, 4.42], [9.66, 6.02, 1.24], [9.49, 5.76, 8.41], [10.73, 2.86, 5.99], [2.06, 6.75, 10.48], [0.16, 5.28, 2.28], [5.52, 2.72, 9.98], [3.05, 0.87, 1.0], [1.75, 9.12, 6.65], [7.62, 9.17, 10.65], [6.42, 0.04, 2.9], [6.73, 8.6, 5.73], [7.25, 9.94, 3.88], [3.95, 7.59, 11.87], [1.96, 4.71, 8.88], [11.75, 5.91, 9.39], [9.04, 10.8, 0.06], [2.93, 2.46, 11.1], [0.14, 10.35, 8.0], [1.51, 8.43, 0.44], [8.27, 0.12, 4.27], [3.52, 6.58, 4.77], [10.28, 3.29, 8.63], [8.71, 6.78, 5.99], [9.12, 3.01, 3.88], [7.81, 2.51, 11.52], [0.84, 1.52, 0.15], [3.06, 2.76, 4.02], [0.64, 2.53, 7.92], [8.38, 1.56, 6.12], [10.95, 0.19, 1.21], [0.02, 8.31, 9.74], [0.6, 10.08, 2.04]], "Zr": [[5.84, 6.14, 6.23], [7.96, 2.13, 8.79], [9.61, 10.31, 9.17], [9.42, 4.37, 10.9], [0.98, 6.75, 4.94], [11.81, 4.87, 7.02], [11.32, 9.78, 11.71], [6.61, 7.05, 0.1], [7.07, 0.04, 10.84], [4.94, 7.4, 9.36], [6.02, 11.54, 5.81], [3.54, 9.95, 1.13], [2.24, 3.36, 1.52], [7.74, 4.51, 1.9], [2.4, 9.32, 10.0], [9.5, 7.4, 10.5], [2.15, 6.97, 7.84], [8.39, 1.12, 1.68], [9.8, 10.37, 2.77], [0.46, 3.4, 10.41], [8.55, 4.19, 6.5], [8.96, 10.04, 5.96], [2.51, 6.5, 1.96], [3.22, 2.41, 8.56], [4.08, 0.6, 3.38], [8.14, 7.57, 3.48], [0.02, 6.21, 11.87], [10.88, 3.1, 1.48], [0.96, 0.28, 9.64], [11.34, 7.84, 2.43], [0.63, 3.58, 4.15], [6.95, 5.05, 9.07], [5.77, 3.05, 6.91], [7.78, 7.92, 8.05], [0.05, 10.32, 5.27], [3.15, 11.25, 7.62], [1.1, 0.51, 2.7], [6.91, 9.84, 1.3], [5.92, 10.17, 8.62], [10.94, 7.9, 7.39], [6.7, 2.38, 4.11], [4.76, 4.63, 3.53], [5.18, 7.67, 3.01], [2.32, 9.11, 3.69], [10.13, 5.35, 4.09], [4.26, 8.75, 6.16], [2.97, 4.36, 6.19], [5.32, 2.52, 0.83], [3.81, 4.89, 10.93], [10.16, 1.14, 10.87], [3.96, 0.11, 10.55], [10.6, 0.7, 7.42], [10.61, 1.0, 4.27], [1.47, 1.2, 5.84]]}}, "density": {"method": "The volume that VASP's r²SCAN gave after the learned potential's quench.", "known_error": "Against 31 measured amorphous metals it was 3% high on average, and its root-mean-square error in a change was 9%.", "g_per_cm3": 7.44}, "resistivity": {"method": "Calculated by the Kubo–Greenwood formula, in r²SCAN without spin, by our plane-wave PAW DFT code, at 500 eV on a shifted 3×3×3 mesh. The formula's delta function is broadened to a half-width of 0.1 eV at 1/e of its height. The conductivity is averaged over the axes. The structure is VASP's relaxed one, with no thermal motion, so the temperature enters only by the Fermi function. Spin–orbit coupling, localisation beyond the cell, and a real sample's impurities, voids and surfaces are left out.", "known_error": "It narrowly missed our bar on 93 measured amorphous metals with under 40% of Mn, Fe and Co. It was about 10% low on average, and the root-mean-square error of the logarithm was 26% (32% among films), against 53% for one constant. By a split made afterwards, the 71 that are based on transition metals give 21% against 28%, with 83% of clearly different pairs in the right order, where our bar is 85%. All ten that measure over 300 µΩ cm came out at 0.4 to 0.7 of that. Only one of the 93 held nitrogen, and none was a boride or phosphide of an early transition metal.", "at_300_k_microohm_cm": 170.0, "at_other_broadenings_microohm_cm": {"0.05 eV": 174.0, "0.2 eV": 162.0, "0.4 eV": 158.0}, "notes_on_the_results": {"cautions": ["Among the checked alloys that were calculated at 100 to 200 µΩ cm, one constant did as well as this method (22%), so a small difference from another such alloy may not be real."]}}, "density_of_states": {"method": "Our sums over the same levels, in r²SCAN without spin, by our plane-wave PAW DFT code, each broadened by exp(−x²/s²) with s = 0.15 eV, and counting both spins.", "known_error": "It wasn't checked against measurements. A measured Sommerfeld coefficient is larger than the bare one, by the electrons' coupling to vibrations and spins.", "at_the_fermi_level_per_ev_and_atom": 0.88}, "run_times": ["r²SCAN ground state and Kubo–Greenwood sums in our DFT code (100 atoms): 297 s on 16 vCPUs (AMD EPYC)."]}